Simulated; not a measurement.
{"material": "amorphous SiO₂/largely crystalline HfO₂ with an oxide layer of 50% B and 50% Ca", "family": "dipole layers between amorphous silica and largely crystalline hafnia", "design": {"dopant": "Ca", "codopant": "B", "share": 50}, "added_cations_1e14_per_cm2": {"B": 3.63, "Ca": 3.63}, "method": "Learned potentials made this structure. NEP89 quenched the two films, and PET-MAD relaxed them, and then, with every mass set to 25 u, melted the middle of the stack at 5000 K, held it at 3200 K for 4.5 ps, cooled it to 1400 K in 9 ps and then to 100 K, and relaxed it. r²SCAN at 500 eV (PAW, Γ point, dipole correction) then relaxed it for up to 12 steps, towards 0.12 eV/Å. Atoms tagged 0 stayed where the potentials put them, and those tagged 2 moved as one body. The undoped stacks' and crystalline oxides' values were calculated beforehand in the DFT code, with the same PAW files. A threshold shift is the vacuum step of a blank, which is the same stack with a layer of HfO₂, less this stack's.", "check_against_measurements": "This method missed its check: for six elements, differences between mean shifts were 0.32 V off, where 0.25 was allowed and predicting no change gives 0.44. That supports a large change's direction, and not its size. The other quantities are unchecked. No measured shift was compared for B. No measured shift was compared for Ca.", "limits": "There is no silicon channel, gate metal or fixed charge, and the layer was put at the interface by hand. The potentials have no explicit long-range electrostatics. PET-MAD's energies favour large dipoles more than r²SCAN's do, so it probably exaggerates differences between layers. The slab's free faces can set its gap. The melt's height is fixed by an assumed volume for each oxide, which the added thickness mostly repeats.", "note": "This is one small glass. Its step scatters from glass to glass by 0.6 to 1.2 V, depending on the layer, so only the mean of many is a prediction. A state's shares are as the DFT code divides it among the atoms, and another division would give other shares.", "zero_of_the_shifts": "The blank only adds HfO₂ to HfO₂, which should shift nothing, yet its vacuum step lies 0.26 ± 0.05 V from that of the stack with no layer, for an unknown cause. So the zero of these shifts is unsure by about that much, and those from the blank were mostly more negative than the measured ones.", "threshold_shift_of_all_cells_V": {"mean": -0.657, "standard_error": 0.076, "cells": 128, "mean_from_the_stack_with_no_layer": -0.392}, "r2SCAN": {"vacuum_step_hafnia_less_silica_eV": -2.39, "slab_gap_eV": 3.261, "highest_filled_state_shares": {"O": 0.95, "Si": 0.04, "Hf": 0.0, "B": 0.0, "Ca": 0.02}, "lowest_empty_state_shares": {"O": 0.39, "Si": 0.0, "Hf": 0.59, "B": 0.01, "Ca": 0.0}, "threshold_shift_V": 0.763, "largest_force_left_eV_per_angstrom": 0.107, "dopants": {"B": {"effective_coordination_number": 2.93, "oxygen_bond_angstrom": 1.373, "share_of_its_oxygens_on_Si": 0.0, "share_of_its_oxygens_on_Hf": 0.82}, "Ca": {"effective_coordination_number": 4.93, "oxygen_bond_angstrom": 2.37, "share_of_its_oxygens_on_Si": 0.53, "share_of_its_oxygens_on_Hf": 0.59}}, "Si_O_Si_bridges": 44, "oxygens_on_one_Si": 9, "O_O_bonds": 0}, "structure_from_the_learned_potentials": {"cell_angstrom": [10.5, 10.5, 29.0], "elements": "O O O Si O Si Si Si O O O O O O Si O Si Si O O O O O O Si O Si O O Si Si Si O Si O O O Si Si O O O O O O O O Si O O O Si O Si O O O O O O Si O Si O Si O Si O Si O Si O O O O O O O Hf O O O O O O Hf Hf Hf O Hf O Hf O O Hf O O O O O O O O O O Hf O O Hf O O O O Hf O Hf Hf O O O O Hf O Hf O O Hf O O O Hf Hf O O Hf Hf Hf Hf O Hf Hf O O Hf O B Ca Ca O O O O Ca O O O Ca B O O B B", "tags": "101000111111111001111000110001010101111100111011101011100000001001110000112112112122122211111222121211211222112211112222212112211111212222212221111111111111111111", "positions_angstrom": [[6.379, 7.817, 11.397], [4.009, 0.845, 5.913], [0.212, 1.658, 13.101], [4.506, 9.771, 6.028], [3.148, 3.468, 6.38], [2.521, 4.906, 6.977], [3.29, 4.951, 9.957], [9.068, 2.954, 9.441], [1.969, 6.227, 16.257], [10.097, 6.254, 12.007], [8.957, 3.468, 12.803], [7.561, 0.352, 11.583], [1.879, 5.519, 10.558], [4.861, 3.096, 15.354], [6.841, 1.794, 11.182], [4.399, 2.02, 8.273], [7.486, 9.611, 6.219], [4.008, 1.904, 9.854], [4.715, 10.302, 12.473], [3.202, 0.576, 10.369], [6.497, 2.559, 12.598], [7.993, 0.663, 6.078], [10.472, 0.589, 6.462], [8.596, 8.468, 5.805], [1.792, 8.332, 13.338], [5.068, 10.082, 18.005], [9.773, 7.464, 6.361], [3.448, 8.718, 5.317], [9.188, 4.302, 8.49], [3.612, 9.844, 11.432], [3.411, 1.947, 6.976], [5.694, 9.135, 16.824], [0.634, 7.739, 5.471], [10.402, 2.97, 12.222], [2.069, 1.305, 7.634], [2.274, 9.446, 12.291], [1.996, 6.75, 12.898], [7.324, 9.18, 10.956], [1.142, 5.67, 11.998], [7.725, 2.826, 10.314], [2.666, 6.396, 6.269], [0.243, 10.16, 8.858], [8.478, 8.952, 9.772], [3.347, 3.346, 10.28], [0.988, 4.151, 12.572], [9.349, 5.873, 6.288], [6.097, 9.8, 9.943], [9.887, 7.864, 11.961], [0.196, 8.225, 10.59], [8.902, 1.745, 8.356], [5.427, 1.787, 10.528], [9.834, 4.478, 7.002], [3.886, 8.41, 10.666], [7.657, 3.06, 13.636], [10.256, 2.835, 10.575], [1.863, 9.152, 7.157], [10.144, 7.732, 7.938], [6.03, 9.548, 5.446], [9.42, 3.087, 6.196], [0.948, 4.583, 7.151], [9.185, 1.55, 6.756], [3.348, 5.159, 8.334], [5.098, 7.332, 10.504], [7.209, 9.273, 7.782], [2.166, 7.961, 6.042], [7.739, 1.644, 14.507], [9.979, 8.764, 9.232], [7.161, 4.309, 14.482], [1.078, 0.036, 7.518], [4.611, 9.432, 7.626], [5.838, 8.989, 8.58], [5.655, 7.423, 8.969], [10.308, 6.007, 18.297], [2.915, 1.878, 15.446], [1.703, 4.294, 23.631], [6.899, 8.389, 17.643], [3.098, 6.815, 18.685], [4.142, 0.785, 23.681], [7.223, 9.429, 19.504], [8.121, 5.241, 17.037], [1.738, 2.548, 21.674], [9.442, 10.292, 15.827], [1.702, 0.794, 23.627], [6.955, 7.789, 23.632], [0.555, 0.803, 20.022], [5.58, 4.288, 22.158], [0.332, 4.291, 22.155], [8.248, 6.037, 23.255], [0.503, 4.198, 20.028], [6.918, 2.461, 19.5], [6.708, 5.996, 19.196], [2.565, 8.012, 16.68], [5.562, 3.947, 20.023], [4.145, 4.287, 23.682], [5.579, 0.786, 22.159], [9.393, 0.79, 23.683], [0.147, 8.533, 13.271], [1.74, 9.539, 21.673], [9.155, 9.095, 18.703], [9.396, 4.289, 23.681], [6.386, 2.511, 17.449], [0.681, 7.78, 20.084], [9.711, 2.542, 21.865], [0.66, 9.114, 17.004], [2.769, 4.287, 15.18], [8.246, 9.537, 23.257], [9.716, 9.542, 21.868], [4.463, 2.537, 21.868], [0.539, 9.521, 19.109], [3.342, 1.26, 19.327], [6.99, 6.04, 21.672], [9.714, 6.04, 21.862], [8.522, 3.435, 19.214], [9.85, 3.972, 17.803], [2.949, 4.32, 19.255], [7.942, 1.012, 16.54], [8.245, 2.539, 23.258], [4.465, 9.536, 21.865], [6.991, 9.534, 21.674], [6.954, 4.291, 23.628], [1.704, 7.788, 23.625], [6.502, 4.198, 16.314], [1.741, 6.036, 21.669], [8.561, 7.019, 17.865], [8.136, 7.502, 20.117], [4.465, 6.037, 21.865], [0.329, 0.793, 22.158], [7.777, 0.693, 18.564], [0.881, 2.577, 17.853], [5.043, 5.211, 17.117], [4.013, 9.861, 19.68], [1.815, 2.55, 19.561], [9.396, 7.787, 23.678], [0.512, 4.382, 15.996], [0.332, 7.788, 22.153], [5.583, 7.786, 22.158], [2.996, 6.036, 23.254], [2.995, 2.539, 23.256], [4.145, 7.786, 23.682], [4.636, 5.498, 18.945], [2.996, 9.536, 23.256], [6.988, 2.538, 21.675], [6.952, 0.788, 23.628], [1.465, 5.958, 19.512], [2.528, 9.284, 18.502], [1.713, 4.965, 15.806], [9.193, 10.499, 13.369], [5.242, 1.058, 14.031], [5.435, 8.268, 20.035], [5.815, 0.611, 20.136], [2.29, 8.64, 14.824], [9.019, 2.624, 16.534], [4.275, 1.6, 17.261], [4.541, 8.172, 16.323], [8.484, 8.644, 12.184], [9.246, 7.921, 16.234], [0.658, 2.17, 15.393], [9.931, 9.075, 16.341], [4.502, 5.81, 10.659], [6.26, 10.308, 15.837], [3.484, 3.123, 15.281], [7.285, 6.473, 20.288]]}, "structure_after_r2SCAN": {"cell_angstrom": [10.5, 10.5, 29.0], "elements": "O O O Si O Si Si Si O O O O O O Si O Si Si O O O O O O Si O Si O O Si Si Si O Si O O O Si Si O O O O O O O O Si O O O Si O Si O O O O O O Si O Si O Si O Si O Si O Si O O O O O O O Hf O O O O O O Hf Hf Hf O Hf O Hf O O Hf O O O O O O O O O O Hf O O Hf O O O O Hf O Hf Hf O O O O Hf O Hf O O Hf O O O Hf Hf O O Hf Hf Hf Hf O Hf Hf O O Hf O B Ca Ca O O O O Ca O O O Ca B O O B B", "tags": "101000111111111001111000110001010101111100111011101011100000001001110000112112112122122211111222121211211222112211112222212112211111212222212221111111111111111111", "positions_angstrom": [[6.47, 7.787, 11.395], [4.009, 0.845, 5.913], [0.378, 1.661, 13.004], [4.506, 9.771, 6.028], [3.148, 3.468, 6.38], [2.521, 4.906, 6.977], [3.346, 4.939, 9.948], [9.13, 2.953, 9.421], [2.443, 6.272, 16.978], [10.208, 6.241, 12.028], [9.128, 3.496, 12.699], [7.629, 0.339, 11.6], [1.933, 5.504, 10.544], [5.244, 3.268, 15.49], [6.931, 1.794, 11.199], [4.399, 2.02, 8.273], [7.486, 9.611, 6.219], [4.086, 1.908, 9.869], [4.883, 10.353, 12.528], [3.33, 0.571, 10.445], [6.648, 2.586, 12.629], [7.993, 0.663, 6.078], [10.472, 0.589, 6.462], [8.596, 8.468, 5.805], [1.925, 8.262, 13.366], [5.559, 10.192, 18.112], [9.773, 7.464, 6.361], [3.448, 8.718, 5.317], [9.188, 4.302, 8.49], [3.758, 9.86, 11.52], [3.411, 1.947, 6.976], [6.104, 9.31, 16.845], [0.634, 7.739, 5.471], [10.552, 2.958, 12.117], [2.069, 1.305, 7.634], [2.459, 9.46, 12.45], [2.13, 6.704, 12.884], [7.389, 9.168, 10.963], [1.244, 5.653, 11.996], [7.848, 2.822, 10.371], [2.666, 6.396, 6.269], [0.243, 10.16, 8.858], [8.517, 8.929, 9.774], [3.409, 3.342, 10.303], [1.132, 4.124, 12.585], [9.349, 5.873, 6.288], [6.134, 9.783, 9.958], [9.987, 7.854, 11.968], [0.264, 8.22, 10.582], [8.902, 1.745, 8.356], [5.528, 1.849, 10.521], [9.834, 4.478, 7.002], [3.975, 8.406, 10.776], [7.856, 3.15, 13.591], [10.396, 2.852, 10.482], [1.863, 9.152, 7.157], [10.144, 7.732, 7.938], [6.03, 9.548, 5.446], [9.42, 3.087, 6.196], [0.948, 4.583, 7.151], [9.185, 1.55, 6.756], [3.348, 5.159, 8.334], [5.162, 7.315, 10.524], [7.209, 9.273, 7.782], [2.166, 7.961, 6.042], [8.023, 1.791, 14.519], [10.014, 8.751, 9.232], [7.442, 4.44, 14.426], [1.078, 0.036, 7.518], [4.611, 9.432, 7.626], [5.838, 8.989, 8.58], [5.655, 7.423, 8.969], [10.663, 6.129, 18.423], [3.261, 2.129, 15.401], [2.276, 4.471, 23.649], [7.324, 8.527, 17.589], [3.748, 7.132, 19.083], [4.715, 0.962, 23.698], [7.676, 9.612, 19.488], [8.564, 5.357, 17.031], [2.311, 2.724, 21.692], [9.74, 10.364, 15.818], [2.275, 0.971, 23.645], [7.528, 7.965, 23.649], [1.08, 0.987, 20.031], [6.153, 4.465, 22.175], [0.904, 4.468, 22.173], [8.821, 6.214, 23.273], [1.087, 4.393, 20.082], [7.395, 2.624, 19.511], [7.279, 6.154, 19.227], [2.936, 8.195, 16.761], [6.099, 4.141, 20.064], [4.718, 4.464, 23.699], [6.152, 0.963, 22.176], [9.965, 0.967, 23.701], [0.29, 8.511, 13.266], [2.313, 9.716, 21.691], [9.601, 9.288, 18.692], [9.968, 4.466, 23.699], [6.842, 2.743, 17.474], [1.198, 7.961, 20.066], [10.284, 2.719, 21.883], [1.066, 9.338, 17.009], [3.23, 4.577, 15.485], [8.819, 9.714, 23.274], [10.289, 9.719, 21.885], [5.036, 2.714, 21.886], [0.976, 9.708, 19.111], [3.845, 1.396, 19.351], [7.563, 6.216, 21.69], [10.287, 6.216, 21.88], [9.044, 3.524, 19.248], [10.28, 4.117, 17.812], [3.493, 4.503, 19.194], [8.365, 1.204, 16.514], [8.818, 2.716, 23.276], [5.037, 9.713, 21.883], [7.564, 9.71, 21.692], [7.527, 4.468, 23.646], [2.277, 7.964, 23.643], [6.898, 4.415, 16.308], [2.314, 6.212, 21.687], [8.991, 7.134, 17.901], [8.644, 7.713, 20.142], [5.038, 6.214, 21.883], [0.902, 0.969, 22.176], [8.22, 0.871, 18.523], [1.39, 2.835, 17.866], [5.567, 5.547, 17.16], [4.455, 9.967, 19.733], [2.339, 2.741, 19.56], [9.969, 7.964, 23.696], [0.914, 4.704, 16.03], [0.904, 7.965, 22.171], [6.156, 7.963, 22.176], [3.568, 6.213, 23.271], [3.567, 2.715, 23.274], [4.717, 7.963, 23.7], [5.166, 5.71, 19.02], [3.569, 9.712, 23.273], [7.561, 2.714, 21.693], [7.524, 0.964, 23.646], [1.998, 6.138, 19.444], [2.968, 9.508, 18.457], [2.161, 5.178, 16.14], [9.373, 10.508, 13.366], [5.428, 1.163, 14.054], [5.986, 8.434, 20.076], [6.328, 0.783, 20.164], [2.433, 8.381, 14.886], [9.532, 2.758, 16.474], [4.752, 1.7, 17.264], [4.859, 8.469, 16.309], [8.59, 8.644, 12.198], [9.737, 8.002, 16.277], [1.031, 2.597, 15.104], [10.322, 9.212, 16.36], [4.554, 5.797, 10.657], [6.569, 10.55, 15.889], [3.877, 3.358, 15.412], [7.842, 6.653, 20.321]]}, "run_times": ["melt and quench of 2 cells with the learned potential PET-MAD, 64 runs (162 atoms): 2,116 to 6,489 s each on 4 vCPUs (AMD EPYC, Intel Xeon).", "r²SCAN relaxation, 128 runs (162 atoms): 113 to 1,052 s each on 16 vCPUs (AMD EPYC, Intel Xeon).", "HSE06 single point, 4 runs (162 atoms): 430 to 796 s each on 16 vCPUs (AMD EPYC, Intel Xeon)."]}